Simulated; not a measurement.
{"formula": "FeCo2Pt3", "space_group": "Cmmm", "property": "magnetic ground state among collinear orders", "method": {"name": "r²SCAN", "program": "dft", "known_error": "On metals of V to Ni other than oxides and halides in our tests, it told rightly whether a magnet has a net moment or is an antiferromagnet in 82 of 96, made strong magnets' net moments 14% too large on average, and gave moments to 13 of 22 that have no magnetic order. Its competing phases and elements may have used any of our builds. Put on one zero, their energies agreed within 0.13 meV per atom in nine of ten, but about one magnetic run in fifty ended in another state."}, "notes": ["The moments are spins alone, and a site's is that within a sphere whose radius is about 0.4 of its atom's shortest bond.", "A label such as Co1 counts that element's sites, in the structure's order.", "The values with spin–orbit coupling rest on a further run, with no atom moved and the spins started along c. All the others leave it out.", "Moments that are too large can reverse the polarisation's sign, as they do in iron.", "r²SCAN puts the magnetic metals Cr, Fe and Co too low in energy beside many of their compounds, so one that has been made can seem unstable, most of all where that element is among its competing phases.", "In our tests r²SCAN made most magnetic metals' net moments too large, a few by over half. A weak moment can be several times too large, and even a large one may not be real."], "caution": "Some of these results are doubtful; see the notes after them.", "structure": {"cell": {"a": 3.864, "b": 11.386, "c": 7.427}, "sites": [["Fe", "4i", 0, 0.3445, 0], ["Co", "2a", 0, 0, 0], ["Co", "2d", 0, 0, 0.5], ["Co", "4j", 0, 0.3264, 0.5], ["Pt", "4l", 0, 0.5, 0.26], ["Pt", "8n", 0, 0.1669, 0.2446]], "relaxed_in": "r²SCAN", "starting_structure": "a calculated one from the Alexandria database"}, "values": {"magnetic_order": "ferromagnetic", "kind_of_order_is_decided_in_this_method": true, "net_moment_μB_per_formula_unit": 8.65, "magnetisation_T": 1.23, "site_moments_μB": {"Fe": 3.39, "Co1": 2.15, "Co2": 2.21, "Co3": 2.23, "Pt1": 0.41, "Pt2": 0.41}, "spin_polarisation_at_fermi_level_percent": -49, "with_spin_orbit": {"sizes_of_spin_moments_μB": {"Fe": 3.39, "Co": 2.21, "Pt": 0.41}, "net_spin_moment_μB_per_formula_unit": 8.66}, "without_it_on_the_same_k_points": {"sizes_of_spin_moments_μB": {"Fe": 3.4, "Co": 2.22, "Pt": 0.42}, "net_spin_moment_μB_per_formula_unit": 8.72}, "list_of_orders": [{"order": "parallel spins", "energy_meV_per_magnetic_atom": 0}, {"order": "spins opposed in none of the Co3–Co3 pairs at 2.60 Å, none of the Co2–Co3 pairs at 2.77 Å and half of the Co1–Co2 pairs at 3.71 Å", "energy_meV_per_magnetic_atom": 36}, {"order": "spins opposed in none of the Co3–Co3 pairs at 2.60 Å, none of the Co2–Co3 pairs at 2.77 Å and all of the Co1–Co2 pairs at 3.71 Å", "energy_meV_per_magnetic_atom": 45}, {"order": "spins opposed in all of the Co3–Co3 pairs at 2.60 Å, half of the Co2–Co3 pairs at 2.77 Å and none of the Co1–Co2 pairs at 3.71 Å", "energy_meV_per_magnetic_atom": 80}, {"order": "Co opposed to Fe", "energy_meV_per_magnetic_atom": 145}]}, "ground_state": {"method": "r²SCAN", "program": "dft", "energy_above_hull_meV_per_atom": 20}, "notes_on_the_results": {"notes": ["By their coarse meshes of k-points, the list's energies can be several meV off.", "The polarisation is averaged over about 0.1 eV, and is negative since it favours the minority spin.", "This is the lowest state found from 39 collinear starts. The list's distances and energies, per Fe or Co atom, are from rougher runs with fewer k-points, on the structure relaxed from parallel spins. With the two compared states relaxed and with the full k-points, the best other state (spins opposed in none of the Co3–Co3 pairs at 2.60 Å, none of Co2–Co3 at 2.77 Å and all of Co1–Co2 at 3.71 Å) lies 28 meV per Fe or Co atom higher. The list leaves out further states, from +78 up.", "The best other state, which lay at +45 meV per Fe or Co atom in the rougher runs, has relaxed into a structure that differs from the ground state's by a strain of up to 2.6% and shifts of up to 0.04 Å. A start with parallel spins that is relaxed from there reaches no clearly lower form."]}}